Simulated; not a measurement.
{"series": "RuCl2(CO)*, on the clean faces of conductors", "what_changes": "the face", "about": "These values are gathered from the members' own records, and the series may have further members that aren't given here. A pair of members is compared in the methods that have both. The methods disagree on it if two put it in opposite orders, each by more than any stated margin, and it's otherwise too close to tell if one is within that margin. Signs are counted likewise. A percentage is null where the mean size is within the margin. Agreement between methods doesn't show that they're right.", "quantities": [{"quantity": "the energy of Ru(solid) + CH4(g) + H2O(g) + 2 HCl(g) → RuCl2(CO)* + 4 H2(g), in eV", "methods_and_checks": ["Plane-wave PAW DFT. rev-vdW-DF2 made the structures and vibrations, from starts that learned potentials proposed, and r²SCAN+rVV10, optB88-vdW and RPBE are single points on those structures. optB88-vdW is close kin to rev-vdW-DF2, so their agreement shows little, and RPBE has no dispersion, so it binds large fragments too weakly. A star marks what is adsorbed. Each fragment is alone in its cell on a clean face, where a film that grows is crowded and rough. Energies are electronic, with no zero-point energy unless they say so. Against 9 binding energies of H, O and small molecules on Ru, Rh and Ir, derived from measurements, the mean absolute error was 0.33 eV (29% of the mean size) in rev-vdW-DF2, 0.49 (43%) in r²SCAN+rVV10, 0.33 (29%) in optB88-vdW and 0.29 (25%) in RPBE. In rev-vdW-DF2, all of them were too strong. RPBE's error is mostly that of NH₃ and two alkanes, which it binds too weakly or not at all. In rev-vdW-DF2, 7 differences between them of over 0.2 eV (0.61 on average) were 25% off, and 100% had the right sign. So rev-vdW-DF2 missed our pass mark (0.2 eV and 25%, with differences under 50% off and 85% right in sign). Trends between faces are barely tested. No measured case had a halogen, a precursor or a large ligand, or was on Mo or a compound. In all 26 whole reactions that were checked against tabulated enthalpies (of metal halides, carbonyls and RuO₄), all four methods put the way from the gaseous precursor to the film too far uphill, by a mean 1.6 to 1.9 eV a molecule (47% to 57% of the mean size). Their spread doesn't show this error, and how it's shared among the steps is unknown."], "members": [{"member": "CsCl-type RuSi(110)", "rev-vdW-DF2": 0.11, "r²SCAN+rVV10": 0.07, "optB88-vdW": -0.09, "RPBE": 1.14}, {"member": "Ru(0001)", "note": "In DFT 1 of its 5 starts didn't stay whole, and the lowest of those became RuCl(CO)* + Cl*, so this minimum may be a high and short-lived one, whose energy is no guide to how strongly the face binds it.", "rev-vdW-DF2": -0.58, "r²SCAN+rVV10": -0.71, "optB88-vdW": -0.71, "RPBE": 0.87}, {"member": "RuAl(100)", "rev-vdW-DF2": -1.56, "r²SCAN+rVV10": -1.34, "optB88-vdW": -1.94, "RPBE": -0.76}, {"member": "RuAl(110)", "rev-vdW-DF2": -0.63, "r²SCAN+rVV10": -0.76, "optB88-vdW": -0.77, "RPBE": 0.72}], "agreement": {"margin": 0.05, "all methods but RPBE": {"on_each_member's_sign": {"agree": 3, "disagree": 1}, "on_each_pair's_order": {"agree": 5, "disagree": 0, "too_close_to_tell": 1}}, "all methods": {"on_each_member's_sign": {"agree": 1, "disagree": 3}, "on_each_pair's_order": {"agree": 5, "disagree": 0, "too_close_to_tell": 1}}, "r²SCAN+rVV10 against rev-vdW-DF2": {"on_each_member's_sign": {"agree": 4, "disagree": 0}, "on_each_pair's_order": {"agree": 5, "disagree": 0, "too_close_to_tell": 1}, "mean_difference": -0.02, "mean_absolute_difference_as_percent_of_the_mean_size": 18.1, "mean_absolute_difference_in_changes_between_members_as_percent_of_their_mean_size": 22.5}, "optB88-vdW against rev-vdW-DF2": {"on_each_member's_sign": {"agree": 3, "disagree": 1}, "on_each_pair's_order": {"agree": 5, "disagree": 0, "too_close_to_tell": 1}, "mean_difference": -0.212, "mean_absolute_difference_as_percent_of_the_mean_size": 29.5, "mean_absolute_difference_in_changes_between_members_as_percent_of_their_mean_size": 16.0}, "RPBE against rev-vdW-DF2": {"on_each_member's_sign": {"agree": 2, "disagree": 2}, "on_each_pair's_order": {"agree": 5, "disagree": 0, "too_close_to_tell": 1}, "mean_difference": 1.16, "mean_absolute_difference_as_percent_of_the_mean_size": 160.8, "mean_absolute_difference_in_changes_between_members_as_percent_of_their_mean_size": 44.9}}}]}